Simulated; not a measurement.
{"series": "dissociative adsorption, as the face changes (reaction: SiH₃CH₃(g) → SiH₂CH₃* + H*; crystal: Si; cover of the other sites: H; site's atoms: Ge and Ge)", "what_changes": "the face", "about": "These values are gathered from the members' own records, and the series may have further members that aren't given here. A pair of members is compared in the methods that have both. The methods disagree on it if two put it in opposite orders, each by more than any stated margin, and it's otherwise too close to tell if one is within that margin. Signs are counted likewise. A percentage is null where the mean size is within the margin. Agreement between methods doesn't show that they're right.", "quantities": [{"quantity": "the barrier from the lowest earlier minimum on the surface to the saddle, in eV", "methods_and_checks": [{"for": ["(001)-2×1 with rebonded SB steps, at two neighbouring rebonded atoms at a step's foot (bare Ge and bare Ge)"], "about": "Plane-wave PAW DFT on slabs in the DFT code, with no zero-point terms. A learned potential proposed the structures, r²SCAN+rVV10 converged them, and any other method is a single point on those. This sort of step missed our check against measurements. Against 3 measured activation energies of hydrides' and HCl's sticking on Si(001) and Ge(001), with zero-point terms added and the lowest of our mechanisms for each, r²SCAN+rVV10 was off by 0.33 eV on average (98% of their mean size), and too low in each. On the same structures the error was 0.26 eV (77%) in HSE06-D3(BJ), 0.21 eV (62%) in rev-vdW-DF2, 0.19 eV (57%) in RPBE. An apparent activation energy of sticking is only a rough measure of the saddle's energy from the gas. RPBE has no dispersion term, so can put a state that dispersion binds, as it does a large adsorbed molecule, far too high. The methods' agreement is therefore also counted without it."}, {"for": ["(001)-2×1, at the two atoms of one dimer (bare Ge and bare Ge)", "(110), at two bonded surface atoms (bare Ge and bare Ge)"], "about": "Plane-wave PAW DFT on slabs in the DFT code, with no zero-point terms. A learned potential proposed the structures, r²SCAN+rVV10 converged them, and any other method is a single point on those. This sort of step missed our check against measurements. Against 3 measured activation energies of hydrides' and HCl's sticking on Si(001) and Ge(001), with zero-point terms added and the lowest of our mechanisms for each, r²SCAN+rVV10 was off by 0.33 eV on average (98% of their mean size), and too low in each. On the same structures the error was 0.26 eV (77%) in HSE06-D3(BJ), 0.21 eV (62%) in rev-vdW-DF2, 0.19 eV (57%) in RPBE. An apparent activation energy of sticking is only a rough measure of the saddle's energy from the gas. RPBE has no dispersion term, so can put a state that dispersion binds, as it does a large adsorbed molecule, far too high. The methods' agreement is therefore also counted without it. A value “on a cluster” is a hybrid's on the slab, corrected to the named method on a cluster that is cut from it, and so isn't independent of that hybrid's."}], "members": [{"member": "(001)-2×1 with rebonded SB steps, at two neighbouring rebonded atoms at a step's foot (bare Ge and bare Ge)", "r²SCAN+rVV10": 0.2, "HSE06-D3(BJ)": 0.25, "rev-vdW-DF2": 0.25, "RPBE": 0.18}, {"member": "(001)-2×1, at the two atoms of one dimer (bare Ge and bare Ge)", "r²SCAN+rVV10": 0.51, "CCSD(T) on a cluster": 0.62, "HSE06-D3(BJ)": 0.55, "rev-vdW-DF2": 0.63, "RPBE": 0.66, "ωB97M-V": 0.68}, {"member": "(110), at two bonded surface atoms (bare Ge and bare Ge)", "r²SCAN+rVV10": 0.68, "CCSD(T) on a cluster": 0.8, "HSE06-D3(BJ)": 0.74, "rev-vdW-DF2": 0.8, "RPBE": 0.79, "ωB97M-V on a cluster": 0.83}], "agreement": {"margin": 0.03, "all methods but RPBE and CCSD(T) on a cluster and ωB97M-V on a cluster": {"on_each_member's_sign": {"agree": 3, "disagree": 0}, "on_each_pair's_order": {"agree": 3, "disagree": 0}}, "all methods": {"on_each_member's_sign": {"agree": 3, "disagree": 0}, "on_each_pair's_order": {"agree": 3, "disagree": 0}}, "HSE06-D3(BJ) against r²SCAN+rVV10": {"on_each_member's_sign": {"agree": 3, "disagree": 0}, "on_each_pair's_order": {"agree": 3, "disagree": 0}, "mean_difference": 0.05, "mean_absolute_difference_as_percent_of_the_mean_size": 10.8, "mean_absolute_difference_in_changes_between_members_as_percent_of_their_mean_size": 4.2}, "rev-vdW-DF2 against r²SCAN+rVV10": {"on_each_member's_sign": {"agree": 3, "disagree": 0}, "on_each_pair's_order": {"agree": 3, "disagree": 0}, "mean_difference": 0.0967, "mean_absolute_difference_as_percent_of_the_mean_size": 20.9, "mean_absolute_difference_in_changes_between_members_as_percent_of_their_mean_size": 14.6}, "RPBE against r²SCAN+rVV10": {"on_each_member's_sign": {"agree": 3, "disagree": 0}, "on_each_pair's_order": {"agree": 3, "disagree": 0}, "mean_difference": 0.08, "mean_absolute_difference_as_percent_of_the_mean_size": 20.1, "mean_absolute_difference_in_changes_between_members_as_percent_of_their_mean_size": 35.4}, "CCSD(T) on a cluster against r²SCAN+rVV10": {"on_each_member's_sign": {"agree": 2, "disagree": 0}, "on_each_pair's_order": {"agree": 1, "disagree": 0}, "mean_difference": 0.115, "mean_absolute_difference_as_percent_of_the_mean_size": 19.3, "mean_absolute_difference_in_changes_between_members_as_percent_of_their_mean_size": 5.9}}}, {"quantity": "the largest rise on the whole way from the reactants to the products, any desorption included, in eV", "methods_and_checks": [{"for": ["(001)-2×1 with rebonded SB steps, at two neighbouring rebonded atoms at a step's foot (bare Ge and bare Ge)"], "about": "Plane-wave PAW DFT on slabs in the DFT code, with no zero-point terms. A learned potential proposed the structures, r²SCAN+rVV10 converged them, and any other method is a single point on those. This sort of step missed our check against measurements. Against 3 measured activation energies of hydrides' and HCl's sticking on Si(001) and Ge(001), with zero-point terms added and the lowest of our mechanisms for each, r²SCAN+rVV10 was off by 0.33 eV on average (98% of their mean size), and too low in each. On the same structures the error was 0.26 eV (77%) in HSE06-D3(BJ), 0.21 eV (62%) in rev-vdW-DF2, 0.19 eV (57%) in RPBE. An apparent activation energy of sticking is only a rough measure of the saddle's energy from the gas. RPBE has no dispersion term, so can put a state that dispersion binds, as it does a large adsorbed molecule, far too high. The methods' agreement is therefore also counted without it."}, {"for": ["(001)-2×1, at the two atoms of one dimer (bare Ge and bare Ge)", "(110), at two bonded surface atoms (bare Ge and bare Ge)"], "about": "Plane-wave PAW DFT on slabs in the DFT code, with no zero-point terms. A learned potential proposed the structures, r²SCAN+rVV10 converged them, and any other method is a single point on those. This sort of step missed our check against measurements. Against 3 measured activation energies of hydrides' and HCl's sticking on Si(001) and Ge(001), with zero-point terms added and the lowest of our mechanisms for each, r²SCAN+rVV10 was off by 0.33 eV on average (98% of their mean size), and too low in each. On the same structures the error was 0.26 eV (77%) in HSE06-D3(BJ), 0.21 eV (62%) in rev-vdW-DF2, 0.19 eV (57%) in RPBE. An apparent activation energy of sticking is only a rough measure of the saddle's energy from the gas. RPBE has no dispersion term, so can put a state that dispersion binds, as it does a large adsorbed molecule, far too high. The methods' agreement is therefore also counted without it. A value “on a cluster” is a hybrid's on the slab, corrected to the named method on a cluster that is cut from it, and so isn't independent of that hybrid's."}], "members": [{"member": "(001)-2×1 with rebonded SB steps, at two neighbouring rebonded atoms at a step's foot (bare Ge and bare Ge)", "r²SCAN+rVV10": 0.2, "HSE06-D3(BJ)": 0.25, "rev-vdW-DF2": 0.25, "RPBE": 0.18}, {"member": "(001)-2×1, at the two atoms of one dimer (bare Ge and bare Ge)", "r²SCAN+rVV10": 0.51, "CCSD(T) on a cluster": 0.62, "HSE06-D3(BJ)": 0.55, "rev-vdW-DF2": 0.63, "RPBE": 0.7, "ωB97M-V": 0.68}, {"member": "(110), at two bonded surface atoms (bare Ge and bare Ge)", "r²SCAN+rVV10": 0.68, "CCSD(T) on a cluster": 0.8, "HSE06-D3(BJ)": 0.74, "rev-vdW-DF2": 0.8, "RPBE": 0.97, "ωB97M-V on a cluster": 0.83}], "agreement": {"margin": 0.03, "all methods but RPBE and CCSD(T) on a cluster and ωB97M-V on a cluster": {"on_each_member's_sign": {"agree": 3, "disagree": 0}, "on_each_pair's_order": {"agree": 3, "disagree": 0}}, "all methods": {"on_each_member's_sign": {"agree": 3, "disagree": 0}, "on_each_pair's_order": {"agree": 3, "disagree": 0}}, "HSE06-D3(BJ) against r²SCAN+rVV10": {"on_each_member's_sign": {"agree": 3, "disagree": 0}, "on_each_pair's_order": {"agree": 3, "disagree": 0}, "mean_difference": 0.05, "mean_absolute_difference_as_percent_of_the_mean_size": 10.8, "mean_absolute_difference_in_changes_between_members_as_percent_of_their_mean_size": 4.2}, "rev-vdW-DF2 against r²SCAN+rVV10": {"on_each_member's_sign": {"agree": 3, "disagree": 0}, "on_each_pair's_order": {"agree": 3, "disagree": 0}, "mean_difference": 0.0967, "mean_absolute_difference_as_percent_of_the_mean_size": 20.9, "mean_absolute_difference_in_changes_between_members_as_percent_of_their_mean_size": 14.6}, "RPBE against r²SCAN+rVV10": {"on_each_member's_sign": {"agree": 3, "disagree": 0}, "on_each_pair's_order": {"agree": 3, "disagree": 0}, "mean_difference": 0.153, "mean_absolute_difference_as_percent_of_the_mean_size": 36.0, "mean_absolute_difference_in_changes_between_members_as_percent_of_their_mean_size": 64.6}, "CCSD(T) on a cluster against r²SCAN+rVV10": {"on_each_member's_sign": {"agree": 2, "disagree": 0}, "on_each_pair's_order": {"agree": 1, "disagree": 0}, "mean_difference": 0.115, "mean_absolute_difference_as_percent_of_the_mean_size": 19.3, "mean_absolute_difference_in_changes_between_members_as_percent_of_their_mean_size": 5.9}}}, {"quantity": "the saddle's energy from the gas, in eV", "methods_and_checks": [{"for": ["(001)-2×1 with rebonded SB steps, at two neighbouring rebonded atoms at a step's foot (bare Ge and bare Ge)"], "about": "Plane-wave PAW DFT on slabs in the DFT code, with no zero-point terms. A learned potential proposed the structures, r²SCAN+rVV10 converged them, and any other method is a single point on those. This sort of step missed our check against measurements. Against 3 measured activation energies of hydrides' and HCl's sticking on Si(001) and Ge(001), with zero-point terms added and the lowest of our mechanisms for each, r²SCAN+rVV10 was off by 0.33 eV on average (98% of their mean size), and too low in each. On the same structures the error was 0.26 eV (77%) in HSE06-D3(BJ), 0.21 eV (62%) in rev-vdW-DF2, 0.19 eV (57%) in RPBE. An apparent activation energy of sticking is only a rough measure of the saddle's energy from the gas. RPBE has no dispersion term, so can put a state that dispersion binds, as it does a large adsorbed molecule, far too high. The methods' agreement is therefore also counted without it."}, {"for": ["(001)-2×1, at the two atoms of one dimer (bare Ge and bare Ge)", "(110), at two bonded surface atoms (bare Ge and bare Ge)"], "about": "Plane-wave PAW DFT on slabs in the DFT code, with no zero-point terms. A learned potential proposed the structures, r²SCAN+rVV10 converged them, and any other method is a single point on those. This sort of step missed our check against measurements. Against 3 measured activation energies of hydrides' and HCl's sticking on Si(001) and Ge(001), with zero-point terms added and the lowest of our mechanisms for each, r²SCAN+rVV10 was off by 0.33 eV on average (98% of their mean size), and too low in each. On the same structures the error was 0.26 eV (77%) in HSE06-D3(BJ), 0.21 eV (62%) in rev-vdW-DF2, 0.19 eV (57%) in RPBE. An apparent activation energy of sticking is only a rough measure of the saddle's energy from the gas. RPBE has no dispersion term, so can put a state that dispersion binds, as it does a large adsorbed molecule, far too high. The methods' agreement is therefore also counted without it. A value “on a cluster” is a hybrid's on the slab, corrected to the named method on a cluster that is cut from it, and so isn't independent of that hybrid's."}], "members": [{"member": "(001)-2×1 with rebonded SB steps, at two neighbouring rebonded atoms at a step's foot (bare Ge and bare Ge)", "r²SCAN+rVV10": -0.25, "HSE06-D3(BJ)": -0.35, "rev-vdW-DF2": -0.36, "RPBE": 0.2}, {"member": "(001)-2×1, at the two atoms of one dimer (bare Ge and bare Ge)", "r²SCAN+rVV10": 0.05, "CCSD(T) on a cluster": 0.17, "HSE06-D3(BJ)": 0.0, "rev-vdW-DF2": 0.21, "RPBE": 0.7, "ωB97M-V": 0.15}, {"member": "(110), at two bonded surface atoms (bare Ge and bare Ge)", "r²SCAN+rVV10": 0.25, "CCSD(T) on a cluster": 0.36, "HSE06-D3(BJ)": 0.18, "rev-vdW-DF2": 0.4, "RPBE": 0.97, "ωB97M-V on a cluster": 0.33}], "agreement": {"margin": 0.03, "all methods but RPBE and CCSD(T) on a cluster and ωB97M-V on a cluster": {"on_each_member's_sign": {"agree": 2, "disagree": 0, "too_close_to_tell": 1}, "on_each_pair's_order": {"agree": 3, "disagree": 0}}, "all methods": {"on_each_member's_sign": {"agree": 1, "disagree": 1, "too_close_to_tell": 1}, "on_each_pair's_order": {"agree": 3, "disagree": 0}}, "HSE06-D3(BJ) against r²SCAN+rVV10": {"on_each_member's_sign": {"agree": 2, "disagree": 0, "too_close_to_tell": 1}, "on_each_pair's_order": {"agree": 3, "disagree": 0}, "mean_difference": -0.0733, "mean_absolute_difference_as_percent_of_the_mean_size": 40.0, "mean_absolute_difference_in_changes_between_members_as_percent_of_their_mean_size": 10.0}, "rev-vdW-DF2 against r²SCAN+rVV10": {"on_each_member's_sign": {"agree": 3, "disagree": 0}, "on_each_pair's_order": {"agree": 3, "disagree": 0}, "mean_difference": 0.0667, "mean_absolute_difference_as_percent_of_the_mean_size": 76.4, "mean_absolute_difference_in_changes_between_members_as_percent_of_their_mean_size": 54.0}, "RPBE against r²SCAN+rVV10": {"on_each_member's_sign": {"agree": 2, "disagree": 1}, "on_each_pair's_order": {"agree": 3, "disagree": 0}, "mean_difference": 0.607, "mean_absolute_difference_as_percent_of_the_mean_size": 330.9, "mean_absolute_difference_in_changes_between_members_as_percent_of_their_mean_size": 54.0}, "CCSD(T) on a cluster against r²SCAN+rVV10": {"on_each_member's_sign": {"agree": 2, "disagree": 0}, "on_each_pair's_order": {"agree": 1, "disagree": 0}, "mean_difference": 0.115, "mean_absolute_difference_as_percent_of_the_mean_size": 76.7, "mean_absolute_difference_in_changes_between_members_as_percent_of_their_mean_size": 5.0}}}, {"quantity": "the adsorption energy, in eV", "methods_and_checks": [{"for": ["(001)-2×1 with rebonded SB steps, at two neighbouring rebonded atoms at a step's foot (bare Ge and bare Ge)"], "about": "Plane-wave PAW DFT on slabs in the DFT code, with no zero-point terms. A learned potential proposed the structures, r²SCAN+rVV10 converged them, and any other method is a single point on those. This sort of step missed our check against measurements. Against 3 measured activation energies of hydrides' and HCl's sticking on Si(001) and Ge(001), with zero-point terms added and the lowest of our mechanisms for each, r²SCAN+rVV10 was off by 0.33 eV on average (98% of their mean size), and too low in each. On the same structures the error was 0.26 eV (77%) in HSE06-D3(BJ), 0.21 eV (62%) in rev-vdW-DF2, 0.19 eV (57%) in RPBE. An apparent activation energy of sticking is only a rough measure of the saddle's energy from the gas. RPBE has no dispersion term, so can put a state that dispersion binds, as it does a large adsorbed molecule, far too high. The methods' agreement is therefore also counted without it."}, {"for": ["(001)-2×1, at the two atoms of one dimer (bare Ge and bare Ge)", "(110), at two bonded surface atoms (bare Ge and bare Ge)"], "about": "Plane-wave PAW DFT on slabs in the DFT code, with no zero-point terms. A learned potential proposed the structures, r²SCAN+rVV10 converged them, and any other method is a single point on those. This sort of step missed our check against measurements. Against 3 measured activation energies of hydrides' and HCl's sticking on Si(001) and Ge(001), with zero-point terms added and the lowest of our mechanisms for each, r²SCAN+rVV10 was off by 0.33 eV on average (98% of their mean size), and too low in each. On the same structures the error was 0.26 eV (77%) in HSE06-D3(BJ), 0.21 eV (62%) in rev-vdW-DF2, 0.19 eV (57%) in RPBE. An apparent activation energy of sticking is only a rough measure of the saddle's energy from the gas. RPBE has no dispersion term, so can put a state that dispersion binds, as it does a large adsorbed molecule, far too high. The methods' agreement is therefore also counted without it. A value “on a cluster” is a hybrid's on the slab, corrected to the named method on a cluster that is cut from it, and so isn't independent of that hybrid's."}], "members": [{"member": "(001)-2×1 with rebonded SB steps, at two neighbouring rebonded atoms at a step's foot (bare Ge and bare Ge)", "r²SCAN+rVV10": -0.45, "HSE06-D3(BJ)": -0.6, "rev-vdW-DF2": -0.61, "RPBE": 0.02}, {"member": "(001)-2×1, at the two atoms of one dimer (bare Ge and bare Ge)", "r²SCAN+rVV10": -0.46, "CCSD(T) on a cluster": -0.45, "HSE06-D3(BJ)": -0.56, "rev-vdW-DF2": -0.41, "RPBE": 0.04, "ωB97M-V": -0.53}, {"member": "(110), at two bonded surface atoms (bare Ge and bare Ge)", "r²SCAN+rVV10": -0.44, "CCSD(T) on a cluster": -0.44, "HSE06-D3(BJ)": -0.56, "rev-vdW-DF2": -0.39, "RPBE": 0.18, "ωB97M-V on a cluster": -0.5}], "agreement": {"margin": 0.03, "all methods but RPBE and CCSD(T) on a cluster and ωB97M-V on a cluster": {"on_each_member's_sign": {"agree": 3, "disagree": 0}, "on_each_pair's_order": {"agree": 0, "disagree": 0, "too_close_to_tell": 3}}, "all methods": {"on_each_member's_sign": {"agree": 0, "disagree": 2, "too_close_to_tell": 1}, "on_each_pair's_order": {"agree": 0, "disagree": 0, "too_close_to_tell": 3}}, "HSE06-D3(BJ) against r²SCAN+rVV10": {"on_each_member's_sign": {"agree": 3, "disagree": 0}, "on_each_pair's_order": {"agree": 0, "disagree": 0, "too_close_to_tell": 3}, "mean_difference": -0.123, "mean_absolute_difference_as_percent_of_the_mean_size": 27.4, "mean_absolute_difference_in_changes_between_members_as_percent_of_their_mean_size": null}, "rev-vdW-DF2 against r²SCAN+rVV10": {"on_each_member's_sign": {"agree": 3, "disagree": 0}, "on_each_pair's_order": {"agree": 0, "disagree": 0, "too_close_to_tell": 3}, "mean_difference": -0.02, "mean_absolute_difference_as_percent_of_the_mean_size": 19.3, "mean_absolute_difference_in_changes_between_members_as_percent_of_their_mean_size": null}, "RPBE against r²SCAN+rVV10": {"on_each_member's_sign": {"agree": 0, "disagree": 2, "too_close_to_tell": 1}, "on_each_pair's_order": {"agree": 0, "disagree": 0, "too_close_to_tell": 3}, "mean_difference": 0.53, "mean_absolute_difference_as_percent_of_the_mean_size": 117.8, "mean_absolute_difference_in_changes_between_members_as_percent_of_their_mean_size": null}, "CCSD(T) on a cluster against r²SCAN+rVV10": {"on_each_member's_sign": {"agree": 2, "disagree": 0}, "on_each_pair's_order": {"agree": 0, "disagree": 0, "too_close_to_tell": 1}, "mean_difference": 0.005, "mean_absolute_difference_as_percent_of_the_mean_size": 1.1, "mean_absolute_difference_in_changes_between_members_as_percent_of_their_mean_size": null}}}, {"quantity": "the reaction energy, in eV", "methods_and_checks": [{"for": ["(001)-2×1 with rebonded SB steps, at two neighbouring rebonded atoms at a step's foot (bare Ge and bare Ge)"], "about": "Plane-wave PAW DFT on slabs in the DFT code, with no zero-point terms. A learned potential proposed the structures, r²SCAN+rVV10 converged them, and any other method is a single point on those. This sort of step missed our check against measurements. Against 3 measured activation energies of hydrides' and HCl's sticking on Si(001) and Ge(001), with zero-point terms added and the lowest of our mechanisms for each, r²SCAN+rVV10 was off by 0.33 eV on average (98% of their mean size), and too low in each. On the same structures the error was 0.26 eV (77%) in HSE06-D3(BJ), 0.21 eV (62%) in rev-vdW-DF2, 0.19 eV (57%) in RPBE. An apparent activation energy of sticking is only a rough measure of the saddle's energy from the gas. RPBE has no dispersion term, so can put a state that dispersion binds, as it does a large adsorbed molecule, far too high. The methods' agreement is therefore also counted without it."}, {"for": ["(001)-2×1, at the two atoms of one dimer (bare Ge and bare Ge)", "(110), at two bonded surface atoms (bare Ge and bare Ge)"], "about": "Plane-wave PAW DFT on slabs in the DFT code, with no zero-point terms. A learned potential proposed the structures, r²SCAN+rVV10 converged them, and any other method is a single point on those. This sort of step missed our check against measurements. Against 3 measured activation energies of hydrides' and HCl's sticking on Si(001) and Ge(001), with zero-point terms added and the lowest of our mechanisms for each, r²SCAN+rVV10 was off by 0.33 eV on average (98% of their mean size), and too low in each. On the same structures the error was 0.26 eV (77%) in HSE06-D3(BJ), 0.21 eV (62%) in rev-vdW-DF2, 0.19 eV (57%) in RPBE. An apparent activation energy of sticking is only a rough measure of the saddle's energy from the gas. RPBE has no dispersion term, so can put a state that dispersion binds, as it does a large adsorbed molecule, far too high. The methods' agreement is therefore also counted without it. A value “on a cluster” is a hybrid's on the slab, corrected to the named method on a cluster that is cut from it, and so isn't independent of that hybrid's."}], "members": [{"member": "(001)-2×1 with rebonded SB steps, at two neighbouring rebonded atoms at a step's foot (bare Ge and bare Ge)", "r²SCAN+rVV10": -2.03, "HSE06-D3(BJ)": -2.19, "rev-vdW-DF2": -1.88, "RPBE": -1.39}, {"member": "(001)-2×1, at the two atoms of one dimer (bare Ge and bare Ge)", "r²SCAN+rVV10": -1.88, "CCSD(T) on a cluster": -1.97, "HSE06-D3(BJ)": -1.99, "rev-vdW-DF2": -1.56, "RPBE": -1.03, "ωB97M-V": -2.0}, {"member": "(110), at two bonded surface atoms (bare Ge and bare Ge)", "r²SCAN+rVV10": -1.79, "CCSD(T) on a cluster": -1.89, "HSE06-D3(BJ)": -1.91, "rev-vdW-DF2": -1.46, "RPBE": -0.88, "ωB97M-V on a cluster": -1.87}], "agreement": {"margin": 0.03, "all methods but RPBE and CCSD(T) on a cluster and ωB97M-V on a cluster": {"on_each_member's_sign": {"agree": 3, "disagree": 0}, "on_each_pair's_order": {"agree": 3, "disagree": 0}}, "all methods": {"on_each_member's_sign": {"agree": 3, "disagree": 0}, "on_each_pair's_order": {"agree": 3, "disagree": 0}}, "HSE06-D3(BJ) against r²SCAN+rVV10": {"on_each_member's_sign": {"agree": 3, "disagree": 0}, "on_each_pair's_order": {"agree": 3, "disagree": 0}, "mean_difference": -0.13, "mean_absolute_difference_as_percent_of_the_mean_size": 6.8, "mean_absolute_difference_in_changes_between_members_as_percent_of_their_mean_size": 20.8}, "rev-vdW-DF2 against r²SCAN+rVV10": {"on_each_member's_sign": {"agree": 3, "disagree": 0}, "on_each_pair's_order": {"agree": 3, "disagree": 0}, "mean_difference": 0.267, "mean_absolute_difference_as_percent_of_the_mean_size": 14.0, "mean_absolute_difference_in_changes_between_members_as_percent_of_their_mean_size": 75.0}, "RPBE against r²SCAN+rVV10": {"on_each_member's_sign": {"agree": 3, "disagree": 0}, "on_each_pair's_order": {"agree": 3, "disagree": 0}, "mean_difference": 0.8, "mean_absolute_difference_as_percent_of_the_mean_size": 42.1, "mean_absolute_difference_in_changes_between_members_as_percent_of_their_mean_size": 112.5}, "CCSD(T) on a cluster against r²SCAN+rVV10": {"on_each_member's_sign": {"agree": 2, "disagree": 0}, "on_each_pair's_order": {"agree": 1, "disagree": 0}, "mean_difference": -0.095, "mean_absolute_difference_as_percent_of_the_mean_size": 5.2, "mean_absolute_difference_in_changes_between_members_as_percent_of_their_mean_size": 11.1}}}]}